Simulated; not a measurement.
{"formula": "Cr4O(PO4)2", "space_group": "P2_1/c", "property": "Bader charges", "method": {"name": "r²SCAN+U (U = 1 eV on Cr), with Bader's analysis of the density", "program": "our DFT code", "known_error": "In our tests on over 100 crystals, our DFT code's and VASP's mean charges of an element differed by 0.01 e in the median, and by about 0.3 e at most, in perchlorates, where our DFT code's match a calculation with all the electrons."}, "notes": ["Sites are numbered by element in the order of the structure's list, and are given only where an element's atoms differ by 0.05 e or more.", "A Bader charge is not an oxidation state: in a salt it's usually smaller, and in an alloy it also counts how the atoms share the space.", "Our own script averages the atoms' charges, and gives any maximum of the density on a bond between two like atoms of a non-metal or metalloid to those atoms.", "The remaining notes are on the crystal's structure and ground state.", "In our tests on oxides, the gap in r²SCAN with a U missed measured ones by 0.5 eV on average, and was about as often too wide as too narrow.", "r²SCAN+U can choose the wrong magnetic order, or give one to a crystal that really has none."], "structure": {"cell": {"a": 6.38, "b": 11.951, "c": 9.461, "beta": 105.73}, "sites": [["Cr", "4e", 0.0413, 0.1369, 0.3162], ["Cr", "4e", 0.2838, 0.1104, 0.7537], ["Cr", "4e", 0.311, 0.5997, 0.453], ["Cr", "4e", 0.4176, 0.6116, 0.1005], ["P", "4e", 0.2144, 0.1787, 0.0863], ["P", "4e", 0.2546, 0.6197, 0.8055], ["O", "4e", 0.0192, 0.1062, 0.1003], ["O", "4e", 0.0193, 0.6475, 0.7305], ["O", "4e", 0.1436, 0.2075, 0.5182], ["O", "4e", 0.2527, 0.5571, 0.2368], ["O", "4e", 0.275, 0.5151, 0.908], ["O", "4e", 0.3313, 0.2043, 0.2546], ["O", "4e", 0.3578, 0.1096, 0.0146], ["O", "4e", 0.3712, 0.7101, 0.9153], ["O", "4e", 0.3801, 0.6025, 0.6874]], "relaxed_in": "r²SCAN+U (U = 1 eV on Cr)", "starting_structure": "a calculated one from the Materials Project"}, "values": {"mean_charges_e": {"Cr": 1.5, "P": 3.87, "O": -1.53}, "charges_of_unlike_sites_e": {"Cr1": 1.5, "Cr2": 1.52, "Cr3": 1.54, "Cr4": 1.47, "O1": -1.52, "O2": -1.56, "O3": -1.56, "O4": -1.35, "O5": -1.56, "O6": -1.53, "O7": -1.57, "O8": -1.56, "O9": -1.55}, "mean_basin_volumes_Å3": {"Cr": 11.2, "P": 2.8, "O": 13.7}}, "ground_state": {"method": "r²SCAN+U", "program": "our DFT code", "energy_above_hull_meV_per_atom": 138, "magnetic_order": "antiferromagnetic"}, "run_times": {"this_property": ["Our DFT code, r²SCAN+U single point with Bader charges (60 atoms, 72 k-points, spin-polarised): 5.4 min on 16 vCPUs (AMD EPYC)."]}}